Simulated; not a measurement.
{"formula": "Ba", "space_group": "Im-3m", "property": "a first look at the mean thermal expansion and, from orthorhombic up, each axis's", "method": {"name": "quasi-harmonic phonons in a learned potential, starting from the crystal as relaxed in r²SCAN", "program": "the learned potential PET-OMat", "settings": {"potential": "PET-OMat"}, "run_in": "PET-OMat", "by_quantity": ["Grüneisen parameter, linear thermal expansion: PET-OMat, quasi-harmonic to first order, on a structure that the potential relaxed and DFT didn't, at 300 K", "heat capacity: PET-OMat, quasi-harmonic to first order, at constant pressure, on a structure that the potential relaxed and DFT didn't, at 300 K"], "in_general": "The potential, not DFT, relaxes the crystal, whose phonons are calculated with it pulled and pushed. Grüneisen's relation gives the expansion, at the volume of 0 K. A potential's phonons can change erratically with strain. Which axis expands most is often wrong. The potential gives the forces and stresses. Our own scripts relax the crystal and take its compliance and force constants by finite differences, phonopy interpolates those, and the scripts sum over the modes.", "caveats": ["This first-order formula was chosen here over the full quasi-harmonic one because it matched measured expansions better, and this crystal may have been among those compared."]}, "notes": ["Thermal expansion, quasi-harmonic to first order, in the learned potential PET-OMat, which learned PBE. The potential itself relaxed the crystal, to 63.89 Å³ per atom, and every value here is for that structure, which DFT didn't relax. The phonons are on a dense mesh, with the crystal pulled and pushed a little. It leaves out electrons, spins, defects, melting and other changes of phase, and any anharmonicity beyond the modes' shift with strain."], "caution": "Some of these results are doubtful; see the notes after them.", "structure": {"cell": {"a": 5.067}, "sites": [["Ba", "2a", 0, 0, 0]], "relaxed_in": "r²SCAN", "starting_structure": "a measured one from the Crystallography Open Database"}, "values": {"mean_linear_thermal_expansion_at_300_K_by_a_learned_potential_in_10⁻⁶/K": 38.4, "mean_linear_thermal_expansion_from_300_to_1000_K_by_a_learned_potential_in_10⁻⁶/K": null, "mean_Grüneisen_parameter_at_300_K_by_a_learned_potential": 1.55, "thermal_pressure_coefficient_at_300_K_by_a_learned_potential_in_MPa/K": 0.99, "Reuss_bulk_modulus_at_300_K_by_a_learned_potential_in_GPa": null, "heat_capacity_at_constant_pressure_at_300_K_by_a_learned_potential_in_J/(K·mol_of_atoms)": 26.1, "thermal_expansion_along_a_at_300_K_by_a_learned_potential_in_10⁻⁶/K": 38.4, "thermal_expansion_along_b_at_300_K_by_a_learned_potential_in_10⁻⁶/K": 38.4, "thermal_expansion_along_c_at_300_K_by_a_learned_potential_in_10⁻⁶/K": 38.4}, "notes_on_the_results": {"notes": ["At 300 K the mean linear coefficient is 38.4 × 10⁻⁶/K. The mean coefficient is 37.3 at 100 K, 38.2 at 200 K and 38.5 at 400 K. By 500 K its mean length has changed by over 1.7%, beyond which this first-order theory isn't trusted. At face value, and if the crystal stays solid, it gives an average of 38.5 from 300 to 1000 K, which isn't counted as a result. The modes and the stiffness are kept as at 0 K, so a real crystal's coefficient usually rises further when hot.", "At 300 K the coefficient is the mean Grüneisen parameter, 1.55, times the heat capacity, 0.64 J/(K cm³), over three times the bulk modulus, 8.6 GPa by Reuss's bound, all at the volume that zero-point motion gives at 0 K. The first two multiply to the thermal pressure coefficient, by which the pressure rises at fixed volume: 0.99 MPa/K.", "The lowest third of the modes, at 28 cm⁻¹ on average, have a Grüneisen parameter of 2.69, and add 22.3 × 10⁻⁶/K to the mean coefficient. For the middle third (50 cm⁻¹) those are 0.85 and 7.1, and for the highest (68 cm⁻¹) 1.09 and 9.0.", "Zero-point motion changes the static crystal's volume by +0.33%, and warming to 300 K by a further +3.21%. The bulk modulus, 8.6 GPa in the static crystal, rises with that, where a crystal's usually falls. So the 8.9 GPa that it comes to when warm isn't counted as a result, and the coefficients, which are divided by it, are less sure. The heat capacity at 300 K is 24.8 J/(K·mol of atoms) at constant volume, and 26.1 at constant pressure."]}, "run_times": {"this_calculation": ["The learned potential PET-OMat, relaxation (1 atom): 9 s on 4 vCPUs (AMD EPYC).", "The learned potential PET-OMat, relaxation, and quasi-harmonic phonons in supercells (1-atom unit cell): 17 s on 4 vCPUs (AMD EPYC).", "Together these used 1.7 vCPU-minutes."]}}